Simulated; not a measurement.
{"formula": "Gd4MgIr", "space_group": "F-43m", "property": "Mössbauer parameters", "of": {"nucleus": "155Gd"}, "method": {"name": "r²SCAN", "program": "dft", "known_error": "In our tests its isomer shifts missed 17 measured ones by 0.02 mm/s on average, of a range of 0.7."}, "notes": ["The parameters are for atoms at rest. Velocities are for the γ ray of 86.5 keV. The coupling is eQVzz, for the ground level's tabulated quadrupole moment Q of +1270 mb (Stone, IAEA, INDC(NDS)-0833, 2021). A site's number counts its element's sites in the structure's order.", "The isomer shift is against a source in SmPd₃, from the density at the nucleus by a straight line that is fitted to the measured shifts of 17 sites. Thirteen of those sites are in closely related silicides, and none is in an oxide. In our tests on three metals, Vzz was 0.4 to 1.6 times the measured one.", "Spin–orbit coupling is left out, which can move the gradients at and beside Gd and Ir. In our tests it moved some heavy elements' by next to nothing, and Bi's in Bi₂Se₃ by over half.", "The gradients are those of the magnetic state, whose order, uneven filling of the orbitals or slight distortion can give a site a gradient or an asymmetry that the structure's symmetry forbids.", "Where the asymmetry is near 1, the signs and Vzz's axis say little.", "A range runs over a site's atoms, which the magnetic state makes differ.", "The remaining notes are on the crystal's structure and ground state.", "r²SCAN can choose the wrong magnetic order in a metal."], "caution": "The crystal's structure or ground state is in some doubt; see the notes after the results.", "values": {"sites": {"Gd1": {"isomer_shift_mm_per_s": 0.04, "quadrupole_coupling_mm_per_s": {"from": -0.37, "to": 0.71}, "Vzz_1e21_V_per_m2": {"from": -0.84, "to": 1.61}, "asymmetry": {"from": 0.24, "to": 0.74}}, "Gd2": {"isomer_shift_mm_per_s": 0.14, "quadrupole_coupling_mm_per_s": {"from": -1.41, "to": 1.08}, "Vzz_1e21_V_per_m2": {"from": -3.2, "to": 2.45}, "asymmetry": {"from": 0.41, "to": 0.9}}, "Gd3": {"isomer_shift_mm_per_s": {"from": 0.08, "to": 0.1}, "quadrupole_coupling_mm_per_s": {"from": -6.64, "to": -5.76}, "Vzz_1e21_V_per_m2": {"from": -15.1, "to": -13.1}, "asymmetry": {"from": 0.1, "to": 0.27}, "Vzz_axis": "along ⟨110⟩"}}, "mean_isomer_shift_mm_per_s": 0.1}, "structure": {"cell": {"a": 13.866}, "sites": [["Gd", "16e", 0.0955, 0.0955, 0.0955], ["Gd", "24f", 0.3118, 0, 0], ["Gd", "24g", 0.5617, 0.25, 0.25], ["Mg", "16e", 0.3291, 0.3291, 0.3291], ["Ir", "16e", 0.8908, 0.8908, 0.8908]], "relaxed_in": "r²SCAN", "starting_structure": "a calculated one from the Open Quantum Materials Database"}, "ground_state": {"method": "r²SCAN", "program": "dft", "energy_above_hull_meV_per_atom": 0, "magnetic_order": "ferrimagnetic", "kind_of_order_is_decided_in_this_method": false}, "notes_on_the_results": {"notes": ["No hyperfine field is given, since in our tests at Eu and Gd its contact part was 3 to 8 times the whole measured field.", "The remaining notes are on the crystal's structure and ground state.", "The magnetic order is undecided, since the lowest states are too close to rank with confidence. Its opposed Gd moments are equal, as in an antiferromagnet, and it counts as ferrimagnetic only because the cell that was calculated lacks the symmetry that relates their sites in the structure that is given.", "In its magnetic order, a distortion strains the crystal by up to 0.4% and shifts atoms by up to 0.07 Å, which is averaged out in the structure that is given."]}, "run_times": {"this_property": ["r²SCAN single point with electric field gradients, 2 runs (24 atoms, spin-polarised): 5.7 min (5×5×5 k-mesh) and 26 min (300 k-points) on 16 vCPUs (AMD EPYC)."]}}